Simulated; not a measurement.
{"formula": "Ca3Ga3TaSi2O14", "space_group": "P321", "property": "pair of antisites", "of": {"defect": "Ga and Si on each other's sites", "charge": 0}, "method": {"name": "r²SCAN supercell, relaxed in a fixed cell", "program": "dft", "known_error": "It wasn't checked against measurement; in our tests larger cells changed it by up to 0.52 eV, and may change it by more where the two atoms aren't neighbours or leave their sites."}, "notes": ["Two nearby atoms of unlike elements, from among Ca, Ga, Si and Ta, were exchanged in a supercell of 138 atoms that repeats every 10.0 Å, and all atoms were relaxed in the fixed cell.", "Only the neutral defect was calculated, though in a crystal with a gap a charged one may cost less.", "The values leave out spin–orbit coupling.", "The remaining notes are on the crystal's structure and ground state.", "In a wide-gap oxide of Ti, V, Nb, Ta, Mo or W, the gap in r²SCAN is typically 0 to 15% below the measured edge of absorption, by our tests."], "values": {"energy_to_exchange_two_nearby_atoms_eV": 1.04}, "structure": {"cell": {"a": 8.105, "c": 4.978}, "sites": [["Ca", "3e", 0.4235, 0, 0], ["Ga", "3f", 0.7448, 0, 0.5], ["Ta", "1a", 0, 0, 0], ["Si", "2d", "1/3", "2/3", 0.5511], ["O", "2d", "1/3", "2/3", 0.2304], ["O", "6g", 0.0846, 0.2252, 0.2361], ["O", "6g", 0.1554, 0.679, 0.6903]], "relaxed_in": "r²SCAN", "starting_structure": "a measured one from the Crystallography Open Database"}, "ground_state": {"method": "r²SCAN", "program": "dft", "energy_above_hull_meV_per_atom": 4, "magnetic_order": "none"}, "notes_on_the_results": {"notes": ["The cheapest pair is Ga–Si (3.08 Å), whose exchange takes 1.04 eV.", "The mean distance to the atoms that were nearest to each site goes from 1.84 to 1.64 Å with Si on Ga's site (4 O) and from 1.63 to 1.83 Å with Ga on Si's site (4 O). The only distance that shortens by 0.4 Å or more, to under 3.6 Å, is O–O, from 3.29 to 2.83 Å.", "The crystal's gap in r²SCAN is 4.76 eV, and the swap leaves no level deep in it, and no free electrons or holes. Its filled levels lie up to about 0.2 eV above the valence band.", "A learned potential (PET-OMat) gave DFT its first guesses, and found no other low minimum by pushing the atoms around this pair, leaving aside any in which it goes back. Also relaxed: Ga–Ta (3.24 Å), 0.09 eV higher. Further pairs were relaxed only with that potential, which puts Si–Ta (5.42 Å), Si–Ta (5.19 Å), Ca–Ga (3.60 Å) and 4 more higher, though it can misrank them."]}, "run_times": {"this_property": ["The learned potential PET-OMat, relaxations of a supercell with an antisite pair (138 atoms, 9 defect positions): 6.3 min on 16 vCPUs (AMD EPYC).", "r²SCAN relaxation in a fixed cell, 3 runs (138 atoms, 2×2×2 k-mesh): from 94 s (5 steps) to 1.7 min (6 steps) on 16 vCPUs (AMD EPYC), summing to 4.9 min.", "r²SCAN single point, 6 runs (138 atoms): from 76 s to 2.0 min (both of those: 2×2×2 k-mesh, spin-polarised) on 16 vCPUs (AMD EPYC), summing to 9.7 min.", "r²SCAN single point, 2 runs (23 atoms): 15 s (48 k-points) and 19 s (72 k-points) on 4 vCPUs (AMD EPYC).", "Together these used 5.6 vCPU-hours.", "Its runs, timed or not, include those on the perfect crystal."]}}